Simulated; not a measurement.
{"formula": "Ba3H5Br", "space_group": "Cmcm", "property": "spin–orbit splittings at the band edges", "method": {"name": "r²SCAN with spin–orbit coupling", "program": "dft", "known_error": "In our tests on 11 semiconductors with no atom heavier than tellurium, r²SCAN's split-off energies were typically 5% under the measured ones (in Carrier and Wei, arXiv:cond-mat/0403409), while its gaps are usually too narrow, and its spin splittings have had only one test against measurement (Sakano et al., arXiv:1205.3005)."}, "notes": ["The bands, and so the gap, were made self-consistent with spin–orbit coupling, with no atom moved.", "The crystal has an inversion, which with time reversal keeps every level twofold, so no band's spins are split.", "Coordinates of k are in the reciprocal axes of the conventional cell.", "The remaining notes are on the crystal's structure and ground state.", "The gap in r²SCAN is typically 20 to 30% too narrow, by our tests."], "values": {"r²SCAN_gap_without_the_coupling_eV": 3.05, "r²SCAN_gap_with_the_coupling_eV": 3.05, "valence_top_at": "zone-boundary point k = (0, 1, 0)", "conduction_bottom_at": "near k = (0.31, 0, 0)", "valence_spin_splitting_meV": 0, "valence_spin_splitting_coefficient_α_eV_Å": 0, "conduction_spin_splitting_meV": 0, "conduction_spin_splitting_coefficient_α_eV_Å": 0}, "structure": {"cell": {"a": 4.29, "b": 14.1, "c": 12.536}, "sites": [["Ba", "4c", 0, 0.0958, 0.25], ["Ba", "8f", 0, 0.377, 0.0434], ["H", "4a", 0, 0, 0], ["H", "8f", 0, 0.192, 0.0637], ["H", "8f", 0, 0.4569, 0.6434], ["Br", "4c", 0, 0.8244, 0.25]], "relaxed_in": "r²SCAN", "starting_structure": "a calculated one from the Alexandria database"}, "ground_state": {"method": "r²SCAN", "program": "dft", "energy_above_hull_meV_per_atom": 23, "magnetic_order": "none"}, "notes_on_the_results": {"notes": ["Without the coupling, neither edge is a threefold level that lies clear of the other bands, so no split-off energy is given."]}, "run_times": {"this_property": ["r²SCAN+SOC single point with band energies (18 atoms, 24 k-points, with a search for the band edges over many further k-points): 44 s on 16 vCPUs (Intel Xeon)."]}}